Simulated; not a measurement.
{"title": "Co-reactant's ligand exchange, on α-cristobalite SiO₂(101) with 4.9 single silanols per nm²: first ZrCl₄ binds at O–H and loses Cl as HCl; then H₂O replaces the grafted group's Cl with OH, releasing HCl (twice); and in this step H₂O replaces the grafted group's Cl with OH, releasing HCl", "sort": "co-reactant's ligand exchange", "process": "Steps of this sort occur in a co-reactant's half-cycle of atomic layer deposition. These molecules and this surface are one of many combinations that were calculated for comparison, and need not be a working process.", "equation": "O–ZrCl(OH)₂* + H₂O → O–Zr(OH)₃* + HCl", "notation": "A star marks what is bound to the surface. The atoms before a grafted atom count the surface's hydrogens that its ligands have taken, and it may be bonded to more.", "surface": "α-cristobalite SiO₂(101) with 4.9 single silanols per nm², carrying the product of O–H* + ZrCl₄ → O–ZrCl₃* + HCl, and then of O–ZrCl₃* + H₂O → O–ZrCl₂(OH)* + HCl, and then of O–ZrCl₂(OH)* + H₂O → O–ZrCl(OH)₂* + HCl. Its Zr atom is bonded to one O and one OH of the face's own", "molecules": ["ZrCl₄, zirconium tetrachloride", "H₂O, water", "HCl, hydrogen chloride"], "series": [{"series": "on α-cristobalite SiO₂(101) with 4.9 single silanols per nm²: first MCl₄ binds at O–H and loses Cl as HCl; then H₂O replaces the grafted group's Cl with OH, releasing HCl (twice); and in this step H₂O replaces the grafted group's Cl with OH, releasing HCl", "what_changes": "the central atom M", "here": "Zr"}, {"series": "on α-cristobalite SiO₂(101) with 4.9 single silanols per nm²: first ZrL₄ binds at O–H and loses L as HL; then H₂O replaces the grafted group's L with OH, releasing HL (twice); and in this step H₂O replaces the grafted group's L with OH, releasing HL", "what_changes": "the ligand L", "here": "Cl"}, {"series": "on α-cristobalite SiO₂(101) with 4.9 single silanols per nm²: H₂O replaces one Cl of grafted ZrCl₄ after another", "what_changes": "the number of ligands already replaced", "here": 2}], "method": {"slab": "The slab was cut from the bulk crystal, with two sheets of tetrahedra. Its lowest layers are held at the bulk's places, and their cut bonds are capped with H. Its top was annealed with the learned potential PET-MAD-S 1.6, and r²SCAN+rVV10 then chose among several forms. The cell has r²SCAN+rVV10's own lattice constants. For this record DFT relaxed all but the 40 held atoms of the slab's 117 (ZrSi₃₂H₁₇O₆₆Cl), in a periodic cell of 12.86 by 12.86 Å at 99° (1.63 nm²) that is 25 Å high. Any DFT that went into making the slab beforehand, as for its lattice constants, was done in our DFT code, another plane-wave PAW code.", "dft": "Plane-wave PAW DFT in VASP 6.6.1, with a cutoff of 500 eV, the Γ point alone, Gaussian smearing of 0.01 eV and a dipole correction. Each gas is one molecule in a box, at the same cutoff. The PAW datasets are VASP's Cl_h, H_GW, O_GW_new, Si and Zr_sv_GW, whose projectors are applied in real space on slabs. Structures were converged on r²SCAN+rVV10's own forces, to 0.03 eV/Å unless a doubt says otherwise, by our optimiser, in which a learned potential only chooses the next point. Each energy is then a single point from a fresh start, with its total moment held at a whole number. Where a closed shell on a slab had orbitals that polarise easily, or a narrow gap, a start with opposed moments was tried too, and a triplet if that won, if the gap was narrow or, in r²SCAN+rVV10, if one atom had filled and empty levels close together. A molecule with a small gap was tried at other total moments. Other methods began from r²SCAN+rVV10's moments, and on a slab kept an open shell's total. The lowest state is given, and that search can miss a lower one. The values in HSE06-D3(BJ), rev-vdW-DF2 and RPBE are such single points on r²SCAN+rVV10's structures, and not those methods' own minima or saddles. RPBE has no dispersion term, so can put a state that dispersion binds, as it does a large adsorbed molecule, far too high. Short launches in RPBE start each run, seed its spins, and print the charges of r²SCAN+rVV10's orbitals, which they then hold still. Their energies and forces, of which VASP can warn, aren't used.", "search": "Paths were searched with the potential PET-MAD (PET-MAD-S 1.6, learned from r²SCAN without spin), with D3(BJ) added. From 2 choices of reacting atoms it relaxed 237 poses with the bonds half made, tried to climb from 33 of them to saddles, and drove the bonds from 20 other starts, and found 30 paths, repeats included. The choices were of these sorts: at the grafted Zr, with the molecule's hydrogen going straight to the Cl; at the grafted Zr, with the molecule's proton passed on by an OH bonded to one Si and one Zr. A second learned potential made 164 further searches for saddles and relaxed 200 poses of the adsorbed gas. 8 of the lowest paths were then tried in DFT. The record gives one that runs downhill from the gas if there is one, and otherwise the lowest, preferring those without side reactions. Each saddle has a negative curvature in DFT, and was followed down on both sides. A lower path, or another reaction altogether, may exist. Any barrier between the gas and the path's start wasn't searched for in DFT.", "zero_point_terms": "They are harmonic, from the vibrations of 12 atoms at and around the reacting bonds, with all the others held. Each is for r²SCAN+rVV10's own states, and needn't suit a method whose value is between others. DFT's are from central differences of 0.03 Å, which soften the turning of an X–H, so that a free H₂'s or HF's reads up to about 200i cm⁻¹. "}, "known_errors": ["This sort of step missed our check against measurements. Against 4 measured apparent activation energies, of silanes with silica's OH and of water with Al–CH₃, with zero-point terms added, r²SCAN+rVV10 was off by 0.27 eV on average (31% of their mean size), and too low in 2. On the same structures the error was 0.26 eV (30%) in HSE06-D3(BJ), 0.28 eV (33%) in rev-vdW-DF2, 0.48 eV (56%) in RPBE. Of 5 differences over 0.3 eV between those cases, r²SCAN+rVV10 had the right sign in 3, and was off by 0.45 eV (55%) on average. One reference was measured in supercritical CO₂, and one is our slope through two measured rates. No barrier of a metal precursor, or on a nitride, was checked. As a rough test of energies, one molecule's ligand exchanges in r²SCAN+rVV10 released this share of a whole cycle's measured heat, which includes the film's condensation: 72% for Al₂O₃. These checks, and any counts of repeated searches, are from calculations in our DFT code, another code. On our DFT code's structures for 81 cases, VASP's barriers and energies differed from that code's by a mean 0.016 eV in r²SCAN+rVV10 (1.4% of their mean size), by 0.009 eV or less in HSE06-D3(BJ) and RPBE (under 1%), and by 0.031 eV in rev-vdW-DF2 (3%). In the 38 quickest of 64 cases that were repeated whole, r²SCAN+rVV10's values differed by a median 0.013 eV (1%). But three of those searches ended with another path or site, and had values up to fourfold, or 1.5 eV, apart.", "In 97 random steps of this kind, searched with one potential, a second search with twice the tries found a path more than 0.1 eV lower, or one with no barrier, in 16, where barriers averaged 0.9 eV. Three slower ones hadn't ended, and neither search can find a mechanism that wasn't among its routes.", "In our DFT code, a finer k-mesh moved barriers and reaction energies by under 0.01 eV on average (under 1%), and by 0.17 eV at most.", "Energies are electronic ones, extrapolated to no smearing, with no zero-point, thermal or entropy terms and no spin–orbit coupling. They hold for this slab and coverage, and the slab's size wasn't varied for this case."], "doubts": ["Some of these results are doubtful; see the notes after them."], "reacting_bonds": {"site_and_mechanism": "at the grafted Zr, with the molecule's hydrogen going straight to the Cl", "bonds_to_form": ["H119–Cl112", "Zr111–O118"], "bonds_to_break": ["O118–H119"], "bonds_free_to_break_or_stay": ["Zr111–Cl112"]}, "outcome": "One saddle was found on the path. The path's largest rise is from the adsorbed complex to the products apart.", "values": [{"quantity": "barrier", "definition": "The energy of the saddle less that of the adsorbed complex. The path itself starts 0.09 eV above the latter, and no barrier between those two was calculated.", "eV": {"r²SCAN+rVV10": 0.89, "HSE06-D3(BJ)": 0.83, "rev-vdW-DF2": 0.76, "RPBE": 0.58}, "agreement": "The slab's 3 methods with dispersion span 0.13 eV, or 15% of r²SCAN+rVV10's value.", "zero_point_term_to_add_eV": {"r²SCAN+rVV10": -0.14}}, {"quantity": "saddle's energy from the gas", "definition": "The energy of the saddle less that of the reactants apart. It's negative where the saddle lies below the gas's level.", "eV": {"r²SCAN+rVV10": 0.08, "HSE06-D3(BJ)": 0.15, "rev-vdW-DF2": 0.07, "RPBE": 0.26}, "agreement": "The slab's 3 methods with dispersion agree on the sign, and span 0.08 eV. RPBE, without dispersion, has the same sign as r²SCAN+rVV10.", "zero_point_term_to_add_eV": {"r²SCAN+rVV10": -0.05}}, {"quantity": "reverse barrier", "definition": "The energy of the saddle less that of the path's end.", "eV": {"r²SCAN+rVV10": 0.09, "HSE06-D3(BJ)": 0.09, "rev-vdW-DF2": 0.09, "RPBE": 0.07}, "agreement": "The slab's 3 methods with dispersion span 0.00 eV.", "zero_point_term_to_add_eV": {"r²SCAN+rVV10": -0.02}}, {"quantity": "largest rise", "definition": "Each method's own largest rise from one state to a later one, between the reactants and the products, among the states that it calculated. In r²SCAN+rVV10 it's from the adsorbed complex to the products apart.", "eV": {"r²SCAN+rVV10": 1.2, "HSE06-D3(BJ)": 1.11, "rev-vdW-DF2": 1.03, "RPBE": 0.69}, "agreement": "The slab's 3 methods with dispersion span 0.17 eV, or 14% of r²SCAN+rVV10's value.", "zero_point_term_to_add_eV": {"r²SCAN+rVV10": -0.19}}, {"quantity": "adsorption energy", "definition": "The energy of the adsorbed complex less that of the reactants apart. It's negative where the gas binds, before it reacts. Only places near the reacting sites were searched.", "eV": {"r²SCAN+rVV10": -0.81, "HSE06-D3(BJ)": -0.68, "rev-vdW-DF2": -0.68, "RPBE": -0.31}, "agreement": "The slab's 3 methods with dispersion agree on the sign, and span 0.13 eV, or 16% of r²SCAN+rVV10's value. RPBE, without dispersion, has the same sign as r²SCAN+rVV10.", "zero_point_term_to_add_eV": {"r²SCAN+rVV10": 0.09}}, {"quantity": "reaction energy", "definition": "The energy of the products apart less that of the reactants apart. It's negative where the step releases energy. The surface after was relaxed from this path's end, and may not be in its lowest form.", "eV": {"r²SCAN+rVV10": 0.4, "HSE06-D3(BJ)": 0.43, "rev-vdW-DF2": 0.35, "RPBE": 0.37}, "agreement": "The slab's 3 methods with dispersion agree on the sign, and span 0.08 eV, or 20% of r²SCAN+rVV10's value. RPBE, without dispersion, has the same sign as r²SCAN+rVV10.", "zero_point_term_to_add_eV": {"r²SCAN+rVV10": -0.1}}, {"quantity": "reaction energy before anything leaves", "definition": "The energy of the path's end less that of the reactants apart.", "eV": {"r²SCAN+rVV10": -0.01, "HSE06-D3(BJ)": 0.05, "rev-vdW-DF2": -0.02, "RPBE": 0.2}, "agreement": "The slab's 3 methods with dispersion lie on both sides of zero, and span 0.07 eV.", "zero_point_term_to_add_eV": {"r²SCAN+rVV10": -0.03}}, {"quantity": "desorption energy of what leaves", "definition": "The energy of the products apart less that of the path's end. It includes the surface's relaxation afterwards, and no barrier to it was searched for.", "eV": {"r²SCAN+rVV10": 0.41, "HSE06-D3(BJ)": 0.38, "rev-vdW-DF2": 0.36, "RPBE": 0.17}, "agreement": "The slab's 3 methods with dispersion agree on the sign, and span 0.05 eV, or 12% of r²SCAN+rVV10's value. RPBE, without dispersion, has the same sign as r²SCAN+rVV10.", "zero_point_term_to_add_eV": {"r²SCAN+rVV10": -0.07}}], "rate_constants": {"about": "log₁₀ of rates in s⁻¹ over one saddle at one site, by harmonic transition-state theory. Each takes its method's energies, and r²SCAN+rVV10's quantum vibrations of the atoms that the zero-point terms cover, with those under 50 cm⁻¹ raised to that. The spread is that of the methods with dispersion. It isn't the whole error, since tunnelling, other paths, anharmonic motion and the other atoms' entropy are left out. None is given where a barrier is too low for the theory, or from a molecule that the method binds by under 3kT. They haven't been checked against measurements, and aren't rates of growth or etching.", "tables": [{"of": "From the gas over the saddle. It's for a free site and an ideal gas at 1 Torr, and holds while adsorbed molecules mostly desorb again. None is given where they would mostly fill the site. The products lie above this saddle, so the whole step can be far slower.", "rates": [{"celsius": 100, "log10_per_second": {"r²SCAN+rVV10": 2.4, "HSE06-D3(BJ)": 1.5, "rev-vdW-DF2": 2.5, "RPBE": 0.0}, "spread_in_decades": 1.0}, {"celsius": 200, "log10_per_second": {"r²SCAN+rVV10": 2.5, "HSE06-D3(BJ)": 1.8, "rev-vdW-DF2": 2.6, "RPBE": 0.6}, "spread_in_decades": 0.8}, {"celsius": 300, "log10_per_second": {"r²SCAN+rVV10": 2.6, "HSE06-D3(BJ)": 2.1, "rev-vdW-DF2": 2.7, "RPBE": 1.0}, "spread_in_decades": 0.6}, {"celsius": 400, "log10_per_second": {"r²SCAN+rVV10": 2.7, "HSE06-D3(BJ)": 2.2, "rev-vdW-DF2": 2.8, "RPBE": 1.3}, "spread_in_decades": 0.6}]}, {"of": "From the adsorbed complex over the saddle. The molecule can desorb instead, so this doesn't rank gases by how readily they react. The products lie above this saddle, so the whole step can be far slower.", "rates": [{"celsius": 100, "log10_per_second": {"r²SCAN+rVV10": 2.5, "HSE06-D3(BJ)": 3.3, "rev-vdW-DF2": 4.3, "RPBE": 6.7}, "spread_in_decades": 1.8}, {"celsius": 200, "log10_per_second": {"r²SCAN+rVV10": 4.7, "HSE06-D3(BJ)": 5.3, "rev-vdW-DF2": 6.0, "RPBE": 7.9}, "spread_in_decades": 1.3}, {"celsius": 300, "log10_per_second": {"r²SCAN+rVV10": 6.1, "HSE06-D3(BJ)": 6.6, "rev-vdW-DF2": 7.2, "RPBE": 8.8}, "spread_in_decades": 1.1}, {"celsius": 400, "log10_per_second": {"r²SCAN+rVV10": 7.1, "HSE06-D3(BJ)": 7.5, "rev-vdW-DF2": 8.0, "RPBE": 9.4}, "spread_in_decades": 0.9}]}, {"of": "Backwards from the path's end over the saddle. The molecule can desorb instead, so this doesn't rank gases by how readily they react.", "rates": [{"celsius": 100, "log10_per_second": {"r²SCAN+rVV10": 11.7, "HSE06-D3(BJ)": 11.7, "rev-vdW-DF2": 11.7, "RPBE": null}, "spread_in_decades": 0.0}, {"celsius": 200, "log10_per_second": {"r²SCAN+rVV10": 11.9, "HSE06-D3(BJ)": 11.9, "rev-vdW-DF2": 11.9, "RPBE": null}, "spread_in_decades": 0.0}, {"celsius": 300, "log10_per_second": {"r²SCAN+rVV10": 12.1, "HSE06-D3(BJ)": 12.1, "rev-vdW-DF2": 12.1, "RPBE": null}, "spread_in_decades": 0.0}, {"celsius": 400, "log10_per_second": {"r²SCAN+rVV10": 12.2, "HSE06-D3(BJ)": 12.2, "rev-vdW-DF2": 12.2, "RPBE": null}, "spread_in_decades": 0.0}]}]}, "notes": ["A separate search over sites and conformers found no product of this equation alone that lies more than 0.05 eV below this path's.", "HSE06-D3(BJ)'s exact exchange is on VASP's coarser grid (PRECFOCK = Fast). "], "states": {"about": "All of these are r²SCAN+rVV10's, unless a key names another method. An atom's number is its place in the cell, and a bonded neighbour is any atom within about 1.3 times the sum of the covalent radii, which at a saddle can be a mere contact. Energies count from the surface before the step, with any arriving gas far away. An imaginary wavenumber is from DFT's curvature along a direction that the optimiser's model gave, so its size is roughly a lower limit. Stiff vibrations are the harmonic ones above 1300 cm⁻¹, of the atoms around the reacting bonds alone. A slab's gap and edges are those of the whole thin slab at its k-points, surface states and underside included, so they aren't the material's own. Where a molecule has no bound empty level, its LUMO is a state of its box. The dipole is the whole cell's, and is positive where its positive end is on top. Bader's charges are from VASP's smooth valence density, in basins that critic2 found, and in tests lay up to 0.23 e from those of our DFT code (about 6% of Si's, and 10% of H's). ", "in_order": [{"state": "the surface before the step", "is": "a minimum", "lengths_Å": {"Zr111–Cl112": 2.37}, "stiff_vibrations_per_cm": [3696, 3797, 3840], "bonded_neighbours_Å": {"Zr111": "O98 1.94, O113 1.98, O115 2.03, O104 2.36, Cl112 2.37", "Cl112": "Zr111 2.37"}, "bader_charges_e": {"Zr111": 2.61, "Cl112": -0.65}, "gap_eV": {"r²SCAN+rVV10": 5.72, "HSE06-D3(BJ)": 6.75}, "band_edges_from_the_vacuum_eV": {"r²SCAN+rVV10": {"highest_filled": -8.04, "lowest_empty": -2.32}, "HSE06-D3(BJ)": {"highest_filled": -8.72, "lowest_empty": -1.98}}, "dipole_e_Å": -0.08}, {"state": "the arriving gas", "is": "a molecule of H₂O", "lengths_Å": {"O118–H119": 0.96}, "stiff_vibrations_per_cm": [1629, 3778, 3882], "bonded_neighbours_Å": {"O118": "H119 0.96, H120 0.96", "H119": "O118 0.96"}, "bader_charges_e": {"O118": -1.25, "H119": 0.62}, "homo_lumo_gap_eV": {"r²SCAN+rVV10": 7.19, "HSE06-D3(BJ)": 7.95}}, {"state": "the adsorbed complex", "is": "a minimum off the path, the lowest that was found with the gas whole, which may lie at another site", "energy_eV": -0.81, "lengths_Å": {"O118–H119": 0.96, "O118–Zr111": 2.4, "H120–Zr111": 2.81}, "stiff_vibrations_per_cm": [1610, 3714, 3724, 3777, 3823, 3835], "bonded_neighbours_Å": {"Zr111": "O98 1.96, O113 2.00, O115 2.07, O104 2.36, O118 2.40, Cl112 2.40", "O118": "H119 0.96, H120 0.97, Zr111 2.40", "H119": "O118 0.96", "H120": "O118 0.97"}, "bader_charges_e": {"Zr111": 2.64, "O118": -1.27, "H119": 0.64, "H120": 0.66, "sum over the atoms from the gas": 0.04}, "gap_eV": {"r²SCAN+rVV10": 5.72, "HSE06-D3(BJ)": 6.77}, "dipole_e_Å": 0.41}, {"state": "the path's start", "is": "a minimum", "energy_eV": -0.72, "lengths_Å": {"H119–Cl112": 2.67, "Zr111–O118": 2.26, "O118–H119": 0.96, "Zr111–Cl112": 2.48}}, {"state": "the saddle", "is": "a saddle", "energy_eV": 0.08, "lengths_Å": {"H119–Cl112": 1.34, "Zr111–O118": 1.99, "O118–H119": 1.6, "Zr111–Cl112": 3.68}, "angles_deg": {"O118–H119–Cl112": 161, "Zr111–Cl112–H119": 43, "H119–O118–Zr111": 104, "Cl112–Zr111–O118": 52}, "stiff_vibrations_per_cm": [2125, 3697, 3754, 3843, 3857], "bonded_neighbours_Å": {"Zr111": "O98 1.94, O113 1.99, O118 1.99, O115 2.03, O104 2.40", "Cl112": "H119 1.34", "O118": "H120 0.96, Zr111 1.99", "H119": "Cl112 1.34"}, "bader_charges_e": {"Zr111": 2.67, "Cl112": -0.48, "O118": -1.31, "H119": 0.42}, "gap_eV": {"r²SCAN+rVV10": 5.8, "HSE06-D3(BJ)": 6.91}, "dipole_e_Å": -0.12}, {"state": "the path's end", "is": "a minimum", "energy_eV": -0.01, "lengths_Å": {"H119–Cl112": 1.34, "Zr111–O118": 2.0, "O118–H119": 1.6, "Zr111–Cl112": 4.12}, "stiff_vibrations_per_cm": [2099, 3586, 3694, 3837, 3842], "bonded_neighbours_Å": {"Zr111": "O98 1.95, O113 1.99, O118 2.00, O115 2.02, O104 2.35", "Cl112": "H119 1.34", "O118": "H120 0.96, Zr111 2.00", "H119": "Cl112 1.34"}, "bader_charges_e": {"Zr111": 2.67, "Cl112": -0.47, "O118": -1.27, "H119": 0.43}, "gap_eV": {"r²SCAN+rVV10": 5.74, "HSE06-D3(BJ)": 6.84}, "dipole_e_Å": -0.02}, {"state": "the surface after the step", "is": "a minimum", "lengths_Å": {"Zr111–O118": 1.92}, "stiff_vibrations_per_cm": [3702, 3801, 3841, 3915], "bonded_neighbours_Å": {"Zr111": "O118 1.92, O98 1.96, O113 2.00, O115 2.05, O104 2.39", "O118": "H120 0.96, Zr111 1.92"}, "bader_charges_e": {"Zr111": 2.67, "O118": -1.31}, "gap_eV": {"r²SCAN+rVV10": 6.41, "HSE06-D3(BJ)": 7.47}, "band_edges_from_the_vacuum_eV": {"r²SCAN+rVV10": {"highest_filled": -7.67, "lowest_empty": -1.26}, "HSE06-D3(BJ)": {"highest_filled": -8.6, "lowest_empty": -1.13}}, "dipole_e_Å": 0.38}, {"state": "the leaving gas", "is": "a molecule of HCl", "lengths_Å": {"H119–Cl112": 1.28}, "stiff_vibrations_per_cm": [2971], "bonded_neighbours_Å": {"Cl112": "H119 1.28", "H119": "Cl112 1.28"}, "bader_charges_e": {"Cl112": -0.29, "H119": 0.29}, "homo_lumo_gap_eV": {"r²SCAN+rVV10": 7.8, "HSE06-D3(BJ)": 8.31}}]}, "structures": {"about": "Positions in Å of the reacting groups and the atoms that hold them, with the vacuum along +z. The slab is periodic in its plane, so two bonded atoms may be printed a cell apart. The minima and saddles are r²SCAN+rVV10's.", "the path's start": "O98 1.56 11.19 13.83; O104 4.73 11.63 14.19; Zr111 2.76 11.38 15.40; Cl112 3.11 11.39 17.86; O113 2.83 13.38 15.42; O115 3.71 9.57 15.44; O118 0.72 10.97 16.27; H119 0.54 11.10 17.21; H120 -0.09 11.02 15.74", "the saddle": "O98 1.51 11.21 13.78; O104 4.72 11.65 14.18; Zr111 2.65 11.34 15.35; Cl112 3.32 10.40 18.84; O113 2.84 13.30 15.66; O115 3.83 9.71 15.60; O118 1.34 10.87 16.77; H119 2.24 10.57 18.06; H120 0.43 10.57 16.80", "the path's end": "O98 1.48 11.19 13.82; O104 4.77 11.63 14.18; Zr111 2.72 11.36 15.32; Cl112 2.48 8.41 18.19; O113 2.89 13.32 15.58; O115 3.81 9.68 15.56; O118 1.65 10.93 16.95; H119 1.99 9.57 17.72; H120 1.09 11.49 17.49"}, "notes_on_the_results": {"doubts": ["At the saddle none of the step's own bonds is clearly forming or breaking: each is either well beyond a bond's length or little changed by the unstable mode, in which Cl112 moves most. So it's either a very loose saddle or that of another motion on the way, such as a group's turning. Values that rest on it are this path's, and a better path may lie lower."]}, "run_times": ["search for the lowest product with the learned potential PET-MAD and D3(BJ), 4 runs (117 to 120 atoms): 646 to 877 s each on 16 vCPUs (AMD EPYC).", "first guesses at the step's saddles with the learned potential PET-MAD and D3(BJ), 4 runs (117 to 120 atoms): 393 to 599 s each on 16 vCPUs (AMD EPYC).", "relaxations with a learned potential, and not DFT, 5 runs (115 to 120 atoms): 37 to 68 s each on one shared H100.", "checks of the proposed structures with the learned potential PET-MAD and D3(BJ), 5 runs (117 to 120 atoms): 30 to 313 s each on 8 vCPUs (AMD EPYC, Intel Xeon).", "r²SCAN+rVV10 relaxation in VASP, with the learned potential PET-MAD choosing the steps, 24 runs (112 to 120 atoms): 310 to 1,035 s each on 32 vCPUs (AMD EPYC, Intel Xeon).", "r²SCAN+rVV10 single point in VASP, after a rough start in RPBE, 27 runs (112 to 120 atoms): 264 to 1,093 s each on 32 vCPUs (AMD EPYC, Intel Xeon).", "r²SCAN+rVV10 relaxation of a molecule in VASP, with the learned potential PET-MAD choosing the steps, 3 runs (2 to 5 atoms): 55 to 318 s each on 8 vCPUs (AMD EPYC, Intel Xeon).", "r²SCAN+rVV10 single point of a molecule in VASP, after a rough start in RPBE, 3 runs (2 to 5 atoms): 78 to 165 s each on 8 vCPUs (AMD EPYC, Intel Xeon).", "search for the step's paths with the learned potential PET-MAD and D3(BJ) (120 atoms): 6,772 s on 16 vCPUs (AMD EPYC).", "searches for saddles and their ends with a learned potential, and not DFT, 3 runs (120 atoms): 43 to 373 s each on one shared H100.", "turning groups about their bonds, with no energies: 4 s on 4 vCPUs (AMD EPYC).", "r²SCAN+rVV10 search for saddles and their ends in VASP, with the learned potential PET-MAD choosing the steps (120 atoms): 29,332 s on 32 vCPUs (AMD EPYC).", "rev-vdW-DF2 single point of a molecule in VASP, after a rough start in RPBE, 2 runs (2 to 3 atoms): 30 to 31 s each on 8 vCPUs (AMD EPYC).", "RPBE single point of a molecule in VASP, after a rough start in RPBE, 2 runs (2 to 3 atoms): 14 to 17 s each on 8 vCPUs (AMD EPYC).", "HSE06-D3(BJ) single point of a molecule in VASP, after a rough start in RPBE, 2 runs (2 to 3 atoms): 22 to 25 s each on 8 vCPUs (AMD EPYC).", "rev-vdW-DF2 single point in VASP, after a rough start in RPBE, 5 runs (117 to 120 atoms): 315 to 848 s each on 16 vCPUs (AMD EPYC).", "RPBE single point in VASP, after a rough start in RPBE, 5 runs (117 to 120 atoms): 129 to 435 s each on 16 vCPUs (AMD EPYC).", "HSE06-D3(BJ) single point in VASP, after a rough start in RPBE, 5 runs (117 to 120 atoms): 522 to 1,197 s each on 32 vCPUs (AMD EPYC, Intel Xeon).", "r²SCAN+rVV10 force constants by finite differences in VASP, 5 runs (117 to 120 atoms): 4,398 to 6,690 s each on 32 vCPUs (AMD EPYC, Intel Xeon).", "r²SCAN+rVV10 force constants by finite differences in VASP, 2 runs (2 to 3 atoms): 190 to 363 s each on 8 vCPUs (AMD EPYC)."]}